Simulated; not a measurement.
{"fragment": "Mo(CH2CHCHCH2)2", "formula": "MoC8H12", "face": "Mo(110)", "about": "Part of a network of reactions for the thermal atomic layer deposition of Mo on itself. The slab was cut from the crystal at rev-vdW-DF2's lattice (a = 3.149 Å), and is 6.7 Å thick, with its lowest 50% of atoms held. In rev-vdW-DF2's tests of this slab with Cl, CO and an adatom, a finer k-mesh than the energies' moved an energy of adsorption by up to 0.03 eV (1.5%), a wider cell (where the site was the same) by 0.02 eV (0.8%), and more held layers by 0.02 eV (0.9%), where the percentages are of those energies' mean size. ", "method": "Plane-wave PAW DFT. rev-vdW-DF2 made the structures and vibrations, from starts that learned potentials proposed, and r²SCAN+rVV10, optB88-vdW and RPBE are single points on those structures. optB88-vdW is close kin to rev-vdW-DF2, so their agreement shows little, and RPBE has no dispersion, so it binds large fragments too weakly. A star marks what is adsorbed. Each fragment is alone in its cell on a clean face, where a film that grows is crowded and rough. Energies are electronic, with no zero-point energy unless they say so. The slab is Mo64, with its lowest 32 atoms held, in a cell of 1.12 nm² by 25 Å, with a dipole correction. Its k-mesh is 2×2 shifted for structures and 3×3 for energies, which are extrapolated from a Gaussian smearing of 0.2 eV. Each energy had a search for lower electronic states. rev-vdW-DF2's also tested for a magnet, and the other methods have spin only where it found one. Free molecules and solids were relaxed in rev-vdW-DF2 too, in cells and meshes of their own, and each method has one cutoff for them and the slab. Atoms count as bonded within 1.22 times the sum of their covalent radii plus 0.1 Å, and hollows of different stacking aren't told apart. Wavenumbers are with the slab held still, so by the reduced mass the stretch of a bond to one of its atoms is too low, by up to about half where that atom is much the lighter.", "search": "The learned potential PET-MAD relaxed 112 starts, which were made by docking it at random sites. It then tried 96 changes to the lowest. Another learned potential relaxed 144 more starts. DFT relaxed 6 of the proposed structures. Its state came from none of those searches' starts, but from a second search or a saddle's descent.", "known_errors": ["Against 9 binding energies of H, O and small molecules on Ru, Rh and Ir, derived from measurements, the mean absolute error was 0.33 eV (29% of the mean size) in rev-vdW-DF2, 0.49 (43%) in r²SCAN+rVV10, 0.33 (29%) in optB88-vdW and 0.29 (25%) in RPBE. In rev-vdW-DF2, all of them were too strong. RPBE's error is mostly that of NH₃ and two alkanes, which it binds too weakly or not at all. In rev-vdW-DF2, 7 differences between them of over 0.2 eV (0.61 on average) were 25% off, and 100% had the right sign. So rev-vdW-DF2 missed our pass mark (0.2 eV and 25%, with differences under 50% off and 85% right in sign). Trends between faces are barely tested. No measured case had a halogen, a precursor or a large ligand, or was on Mo or a compound.", "In all 26 whole reactions that were checked against tabulated enthalpies (of metal halides, carbonyls and RuO₄), all four methods put the way from the gaseous precursor to the film too far uphill, by a mean 1.6 to 1.9 eV a molecule (47% to 57% of the mean size). Their spread doesn't show this error, and how it's shared among the steps is unknown.", "A random 75 early fragments were searched again, about three times as hard and from another seed. In rev-vdW-DF2 that found a state over 0.1 eV lower (3% of a mean formation energy) in 6 of them, by at most 0.8 eV. The larger ones among them had had about 50 to 65 starts on PET-MAD, where later ones have 112."], "first_starts_that_became_something_else_on_PET-MAD": {"Mo(CH2CHCHCH2)(CH2CHCHCH)* + H*": 8, "Mo(CH2CHCHCH2)(CH2CHCCH2)* + H*": 3, "MoH(CH2CHCHCH2)(CH2CHCCH2)*": 3, "Mo(CH2CHCHCH2)(CHCHCHCH)* + 2 H*": 1, "others": 2}, "formation_energy_eV": {"reaction": "Mo(solid) + 8 CH4(g) → Mo(CH2CHCHCH2)2* + 10 H2(g)", "rev-vdW-DF2": 4.94, "r²SCAN+rVV10": 5.47, "optB88-vdW": 5.12, "RPBE": 8.32, "range": "3.38 eV, 57% of their mean size (0.53 eV without RPBE)", "signs": "agree"}, "in_rev-vdW-DF2": {"bonded": "Mo to 4 Mo; C to 1 Mo (×4); C to 3 Mo (×2); C to 2 Mo (×2); H to 1 Mo (×2)", "bonds_to_the_slab_Å": {"Mo1–Mo(s)": [2.41, 2.47, 2.84, 2.84], "C2–Mo(s)": [2.32], "C5–Mo(s)": [2.35, 2.57, 2.63], "C7–Mo(s)": [2.2], "C9–Mo(s)": [2.3, 2.44], "H11–Mo(s)": [2.11], "C12–Mo(s)": [2.32, 2.42], "C15–Mo(s)": [2.16], "C17–Mo(s)": [2.42, 2.51, 2.59], "H18–Mo(s)": [2.12], "C19–Mo(s)": [2.21]}, "own_bonds_Å": {"Mo1–C2": 2.31, "C2–C5": 1.49, "C5–C7": 1.46, "C7–C9": 1.46, "C9–H11": 1.14, "Mo1–C15": 2.49, "C12–C15": 1.49, "C15–C17": 1.48, "C17–H18": 1.14, "C17–C19": 1.47}, "bader_charge_e": -2.1, "bader_charges_e": {"Mo1": 0.29, "C2": -0.37, "C5": -0.26, "C7": -0.17, "C9": -0.37, "C12": -0.35, "C15": -0.29, "C17": -0.29, "C19": -0.26}, "work_function_eV": {"clean": 4.84, "with_it": 3.78}, "d_band_centre_of_the_bonded_atoms_when_clean_eV": -0.21, "largest_move_of_a_slab_atom_Å": 0.16, "wavenumbers_cm-1": "101 116 130 135 154 192 206 218 229 300 309 324 327 363 369 411 447 466 477 527 534 542 632 663 679 702 758 841 843 909 923 954 972 975 994 1008 1046 1049 1064 1072 1091 1142 1149 1154 1199 1263 1312 1328 1335 1345 1373 2511 2514 2568 2613 2688 2784 2903 2935 2954 2999 3028 3047", "poses_and_their_eV_above_it_on_the_structures_mesh": [["Mo to 4 Mo; C to 1 Mo (×4); C to 3 Mo (×2); C to 2 Mo (×2); H to 1 Mo (×2)", 0.0], ["Mo to 4 Mo; C to 2 Mo (×4); H to 1 Mo (×2); C to 1 Mo (×2)", 0.42], ["Mo to 4 Mo; C to 1 Mo (×3); C to 3 Mo (×2); H to 1 Mo; C to 2 Mo (×2)", 0.48], ["Mo to 4 Mo; C to 1 Mo (×2); C to 3 Mo (×2); H to 1 Mo; C to 2 Mo (×2)", 0.58], ["Mo to 4 Mo; C to 1 Mo (×2); C to 3 Mo (×2); H to 1 Mo; C to 2 Mo (×2)", 0.72], ["Mo to 4 Mo; C to 1 Mo (×3); C to 2 Mo (×4); C to 3 Mo", 0.75]], "structure_Å": "Mo1 0.00 0.00 1.87; C2 1.73 -1.42 2.43; H3 1.02 -2.09 2.96; H4 2.00 -0.53 3.06; C5 2.94 -2.15 1.98; H6 2.88 -3.27 2.14; C7 4.26 -1.58 2.27; H8 4.34 -0.73 2.95; C9 5.45 -2.34 1.89; H10 6.39 -1.99 2.36; H11 5.37 -3.46 2.09; C12 -3.25 0.97 2.03; H13 -4.10 1.67 2.25; H14 -3.40 0.00 2.53; C15 -1.91 1.54 2.29; H16 -1.34 1.15 3.19; C17 -1.70 2.96 1.96; H18 -2.64 3.58 2.11; C19 -0.47 3.69 2.33; H20 0.30 3.09 2.85; H21 -0.64 4.65 2.81; Mo(s) -1.91 1.22 0.16; Mo(s) -0.97 -1.34 0.04; Mo(s) 0.89 1.26 0.02; Mo(s) 1.76 -1.37 0.11; Mo(s) 2.68 -3.88 0.03; Mo(s) 4.46 -1.29 0.10; Mo(s) 5.46 -3.90 0.03; Mo(s) -4.60 1.30 0.05; Mo(s) -2.82 3.86 0.01; Mo(s) -0.04 3.81 0.16"}, "run_times": ["a search for a fragment's poses with the learned potential PET-MAD (85 atoms): 725 s on 16 vCPUs (AMD EPYC).", "relaxations with a learned potential, and not DFT (85 atoms): 23 s on one shared H100.", "rev-vdW-DF2 relaxation of a slab, 7 runs (64 to 85 atoms): 29 to 331 s each on 16 vCPUs (AMD EPYC, Intel Xeon).", "rev-vdW-DF2 single point on a slab, with a search for lower electronic states, 3 runs (64 to 85 atoms): 20 to 541 s each on 16 vCPUs (AMD EPYC, Intel Xeon).", "r²SCAN+rVV10 single point on a slab, with a search for lower electronic states, 2 runs (64 to 85 atoms): 166 to 649 s each on 16 vCPUs (AMD EPYC, Intel Xeon).", "optB88-vdW single point on a slab, with a search for lower electronic states, 2 runs (64 to 85 atoms): 41 to 58 s each on 16 vCPUs (AMD EPYC).", "RPBE single point on a slab, with a search for lower electronic states, 2 runs (64 to 85 atoms): 45 to 58 s each on 16 vCPUs (AMD EPYC).", "rev-vdW-DF2 force constants of an adsorbate by finite differences in the DFT code, 4 runs (85 atoms): 375 to 1,115 s each on 16 vCPUs (AMD EPYC, Intel Xeon)."]}